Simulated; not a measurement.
{"formula": "FeS2", "space_group": "Pa-3", "property": "sound speeds, the Debye temperature, and rough estimates of the thermal conductivity", "method": {"name": "Christoffel's equation for sound, starting from the crystal as relaxed in BLYP", "program": "dft", "run_in": "BLYP", "by_quantity": ["Debye temperature, longitudinal speed of sound, transverse speed of sound: BLYP, from the elastic constants"], "in_general": "The elastic constants, from strained cells in the ground state's own method, give the speeds and the Debye temperature. Cahill's model gives the conductivity of a glass, and Slack's formula a rough one for the crystal, with no scattering calculated and the anharmonicity guessed from Poisson's ratio. In our test on 51 measured crystals, with r²SCAN's elastic constants, Slack's was typically off by a factor of 2.6, either way. The ground state's own program gives the stresses. Our own scripts fit the elastic constants to them, and apply the published formulas."}, "structure": {"cell": {"a": 5.539}, "sites": [["Fe", "4a", 0, 0, 0], ["S", "8c", 0.3837, 0.3837, 0.3837]], "relaxed_in": "BLYP", "starting_structure": "a measured one from the Crystallography Open Database"}, "values": {"longitudinal_sound_speed_of_a_polycrystal_in_km/s": 7.65, "shear_sound_speed_of_a_polycrystal_in_km/s": 4.89, "Debye_mean_of_the_sound_speeds_in_km/s": 5.35, "highest_sound_speed_in_any_direction_in_km/s": 8.24, "lowest_sound_speed_in_any_direction_in_km/s": 4.49, "acoustic_impedance_of_a_polycrystal_in_MRayl": 35.9, "Debye_temperature_from_the_elastic_constants_in_K": 658, "least_lattice_thermal_conductivity_at_300_K_by_Cahill's_model_in_W/(m_K)": 1.3, "lattice_thermal_conductivity_at_300_K_by_Slack's_formula_in_W/(m_K)": 46.2}, "notes_on_the_results": {"notes": ["Sound, from the elastic constants by the DFT code's BLYP: in a polycrystal 7.65 km/s lengthwise and 4.89 in shear, from a bulk modulus of 125 GPa, a shear modulus of 112 GPa and a density of 4.69 g/cm³. Its acoustic impedance is 35.9 MRayl.", "The three waves' speeds in km/s are 8.24, 4.49 and 4.49 along a. Over all directions they range from 4.49 to 8.24.", "Debye temperature: 658 K, from a mean speed of 5.35 km/s, which is over the single crystal's directions and weights the slowest waves most.", "Cahill's model gives 1.30 W/(m K) at 300 K for the conductivity that its lattice would have as a glass, which is roughly the least that it could have.", "Slack's formula gives 46 W/(m K) at 300 K, for 12 atoms in the primitive cell and a Grüneisen parameter of 1.13, which is only guessed from Poisson's ratio, 0.16. No scattering of phonons was calculated."]}, "run_times": {"this_calculation": ["BLYP relaxation in a fixed cell for the elastic constants, 2 runs (12 atoms, 432 k-points, 3 steps): 18 s each on 16 vCPUs (Intel Xeon)."]}}